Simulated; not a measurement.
{"formula": "MoS2", "space_group": "P6_3/mmc", "property": "vacancy", "of": {"defect": "Mo vacancy", "charge": 0}, "method": {"name": "r²SCAN+rVV10 supercell, relaxed in a fixed cell", "program": "dft", "known_error": "In 25 pure metals the vacancy's energy was 0.3 eV from the measured one on average and up to 1.1 eV off, and five vacancies other than O's in compounds with a gap were 0.2 to 1.1 eV too low; no alloy or metallic compound was checked, and of magnetic compounds only two oxides, whose O vacancies were 0.3 and 0.9 eV too high."}, "notes": ["It is in a supercell of 72 atoms that repeats every 11.0 Å.", "In the compound the chemical potential of Mo is at most its element's, and wherever it is lower, the vacancy costs less by as much.", "A hybrid might put the form with bonded anions lowest, since a functional without exact exchange favours holes that are spread out. HSE with 34.5% exact exchange and spin–orbit coupling puts the Te–Te pair of CdTe's Cd vacancy 0.52 eV under the tetrahedral form (Kavanagh et al., arXiv:2103.00984).", "This functional tends to spread holes that may really be localised, with a distortion and a deep level, and no starting structure was made to localise a single one.", "Only the neutral defect was calculated, though in a crystal with a gap a charged one may cost less."], "caution": "The crystal's structure or ground state is in some doubt; see the notes after the results.", "structure": {"cell": {"a": 3.173, "c": 12.435}, "sites": [["Mo", "2c", "1/3", "2/3", 0.25], ["S", "4f", "1/3", "2/3", 0.6249]], "relaxed_in": "r²SCAN+rVV10", "starting_structure": "a measured one from the Crystallography Open Database"}, "values": {"formation_energy_with_its_atom_put_in_its_element_eV": 7.37, "the_same_with_no_atom_moved_eV": 7.62, "element_as": "bcc Mo (space group Im-3m)", "change_of_net_moment_muB": 0.0}, "ground_state": {"method": "r²SCAN+rVV10", "program": "dft", "energy_above_hull_meV_per_atom": 0, "magnetic_order": "none"}, "notes_on_the_results": {"notes": ["Relaxing moves the nearest atoms: 6 S by 0.06 Å outwards.", "The crystal's gap in r²SCAN+rVV10 is 1.01 eV, and the vacancy leaves 2.0 empty states in it, about 0.5 eV above the valence band, and 4.0 holes in the valence band or near it. Electrons or holes crowd the band of so small a cell, and an estimate of that, 0.10 eV, has been taken off the energy. Even so, the vacancy's energy can lie 0.5 eV from a lone one's.", "A learned potential (PET-OMat) gave DFT its first guess. It also pushed the atoms around this vacancy to look for other minima, and the lowest that it reached in that way led DFT to a higher form. Five further starting structures for DFT had a new bond or two between the vacancy's anions. Those gave no clearly lower form. Also relaxed: the same site from a starting structure with bonded anions, 0.07 eV higher (its largest move is S's 0.08 Å); the same site from a starting structure with bonded anions, 0.16 eV higher (its largest move is S's 1.67 Å and its shortest new contact is S–S at 2.04 Å); the same site from a pushed guess, 0.20 eV higher (its largest move is S's 0.70 Å and its shortest new contact is S–S at 2.05 Å); the same site from a starting structure with bonded anions, 0.88 eV higher.", "The remaining notes are on the crystal's structure and ground state.", "At its size, the gap in r²SCAN+rVV10 is typically 20 to 40% too narrow, by our tests, and can be under half the real one."]}, "run_times": {"this_property": ["The learned potential PET-OMat, relaxations of a supercell with a vacancy (71 atoms, 1 defect position): 39 s on 16 vCPUs (Intel Xeon).", "r²SCAN+rVV10 relaxation in a fixed cell, 2 runs (2×2×2 k-mesh, 5 steps): 48 s (71 atoms) and 55 s (72 atoms) on 4 vCPUs.", "r²SCAN+rVV10 relaxation in a fixed cell (71 atoms, 2×2×2 k-mesh, 6 steps): 4 s on one H100 GPU.", "r²SCAN+rVV10 relaxation in a fixed cell, 5 runs (71 atoms, 2×2×2 k-mesh): from 42 s (6 steps) to 90 s (13 steps) on 16 vCPUs (AMD EPYC), summing to 4.9 min.", "r²SCAN+rVV10 single point, 6 runs: from 8 s (6 atoms, 96 k-points) to 1.8 min (71 atoms, 2×2×2 k-mesh, spin-polarised) on 4 vCPUs, summing to 6.1 min.", "r²SCAN+rVV10 single point, 14 runs (71 atoms): from 28 s (2×2×2 k-mesh, spin-polarised) to 64 s (3×3×3 k-mesh) on 16 vCPUs (AMD EPYC), summing to 10 min.", "Together these used 4.7 vCPU-hours and 4 s of an H100.", "Its runs, timed or not, include those on the perfect crystal, but not any shared ones behind its element's energy."]}}